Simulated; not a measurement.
{"formula": "CaNiPt2", "space_group": "R-3m", "property": "electric field gradients and quadrupole couplings", "method": {"name": "r²SCAN", "program": "our DFT code", "known_error": "These runs use our DFT code's usual PAW data, as the ground state did."}, "notes": ["The gradients are for atoms at rest. Vzz is the tensor's principal value of largest size. A coupling is the size of eQVzz/h, for the isotope's tabulated quadrupole moment Q (Stone, IAEA, INDC(NDS)-0833, 2021). A site's number counts its element's sites in the structure's order.", "Spin–orbit coupling is left out, which can move the gradients at and beside Pt. In our tests it moved some heavy elements' by next to nothing, and Bi's in Bi₂Se₃ by over half.", "We haven't compared a gradient at Pt with measurement, so the known error doesn't cover it.", "The gradients are those of the magnetic state, whose order, uneven filling of the orbitals or slight distortion can give a site a gradient or an asymmetry that the structure's symmetry forbids. Where it makes a site's atoms differ, the largest is given. An NQR line leaves out the hyperfine field of that order, which would split it."], "caution": "Some of these results are doubtful; see the notes after them.", "values": {"sites": {"Ca1": {"Vzz_1e21_V_per_m2": 2.09, "asymmetry": 0.0, "isotope": "43Ca", "quadrupole_coupling_size_MHz": 2.06, "highest_NQR_line_MHz": 0.441}, "Ca2": {"Vzz_1e21_V_per_m2": -0.1, "asymmetry": 0.0, "isotope": "43Ca", "quadrupole_coupling_size_MHz": 0.097, "highest_NQR_line_MHz": 0.021}, "Ni1": {"Vzz_1e21_V_per_m2": -0.47, "asymmetry": 0.0, "isotope": "61Ni", "quadrupole_coupling_size_MHz": 1.85, "highest_NQR_line_MHz": 0.923}, "Ni2": {"Vzz_1e21_V_per_m2": 1.31, "asymmetry": 0.0, "isotope": "61Ni", "quadrupole_coupling_size_MHz": 5.14, "highest_NQR_line_MHz": 2.57}, "Pt": {"Vzz_1e21_V_per_m2": -24.9, "asymmetry": 0.08, "Vzz_axis": "at 45° to its shortest bond (to Ni)"}}}, "structure": {"cell": {"a": 5.371, "c": 24.529}, "sites": [["Ca", "3a", 0, 0, 0], ["Ca", "6c", 0, 0, 0.141], ["Ni", "3b", 0, 0, 0.5], ["Ni", "6c", 0, 0, 0.3326], ["Pt", "18h", 0.1664, 0.8336, 0.2512]], "relaxed_in": "r²SCAN", "starting_structure": "a calculated one from the Open Quantum Materials Database"}, "ground_state": {"method": "r²SCAN", "program": "our DFT code", "energy_above_hull_meV_per_atom": 68, "magnetic_order": "ferrimagnetic", "kind_of_order_is_decided_in_this_method": false}, "notes_on_the_results": {"notes": ["Among the atoms of Pt, Vzz lies along 3 different directions.", "By Löwdin's projections in our DFT code, Pt's d orbitals hold 9.04 electrons, and dxy + dx²−y² − (dxz + dyz)/2 − dz² is +0.18, with z along the axis of Vzz. These counts move charge from anions to cations, so they compare only between sites with like neighbours, and to about 0.03 electron. A positive imbalance makes Vzz more positive, but uneven p orbitals, which aren't counted, often outweigh it.", "The gradient at Pt is what is left of large parts that cancel.", "The gradient at Ni1 and Ni2 is less sure than the known error says. In our repeats of gradients over 0.3 × 10²¹ V/m² that passed our other checks, our DFT code's and VASP's sizes differed by over a quarter at 17 of 48 sites of Ni, against 4% of the sites of most other elements.", "At Ca1, Ca2, Ni1 and Ni2, a coarser mesh of k-points may change the gradient by up to a quarter, or by 0.04 × 10²¹ V/m² where it is small.", "The remaining notes are on the crystal's structure and ground state.", "DFT often gives a metal weak moments that the real one lacks, so this one's may not be real."]}, "run_times": {"this_property": ["Our DFT code, r²SCAN single point with electric field gradients (12 atoms, 1,323 k-points, spin-polarised): 40 s on 16 vCPUs (AMD EPYC).", "Our DFT code, r²SCAN single point with electric field gradients on a coarser k-mesh as a check (12 atoms, 500 k-points, spin-polarised): 84 s on 4 vCPUs (Intel Xeon).", "Our DFT code, r²SCAN single point (12 atoms, 500 k-points, spin-polarised): 26 s on 16 vCPUs (AMD EPYC).", "Together these used 23 vCPU-minutes."]}}